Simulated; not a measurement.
{"formula": "Cu3Zn(OH)6Cl2", "space_group": "P-3m1", "property": "electric field gradients and quadrupole couplings", "method": {"name": "r²SCAN+U+rVV10 (U = 3 eV on Cu)", "program": "dft", "known_error": "In our tests on 74 crystals, none a known magnet or with a U, 83 quadrupole couplings lay typically 10% from the measured ones, but small ones can be far off, and in four salts with nearly degenerate d orbitals Fe's Mössbauer splittings were mostly 1.6 to 3 times too large."}, "notes": ["The gradients are for atoms at rest. Vzz is the tensor's principal value of largest size. A coupling is the size of eQVzz/h, for the isotope's tabulated quadrupole moment Q (Stone, IAEA, INDC(NDS)-0833, 2021).", "The gradients are those of the magnetic state, whose order, uneven filling of the orbitals or slight distortion can give a site a gradient or an asymmetry that the structure's symmetry forbids. Where it makes a site's atoms differ, the largest is given. An NQR line leaves out the hyperfine field of that order, which would split it.", "Our tests had no ²H. Where water or a CH₃, NH₃ or NH₄ group turns, a measured coupling is an average, and can be far smaller.", "The remaining notes are on the crystal's structure and ground state.", "In our tests on ten oxides and oxychlorides of divalent Cu, the gap in r²SCAN with a U missed measured ones by 0.4 eV on average, and was from 1.0 too narrow to 0.4 too wide.", "r²SCAN+U+rVV10 can choose the wrong magnetic order, or give one to a crystal that really has none."], "caution": "The crystal's structure or ground state is in some doubt; see the notes after the results.", "values": {"sites": {"Cu": {"Vzz_1e21_V_per_m2": -15.1, "asymmetry": 0.12, "Vzz_axis": "at 89° to its shortest bond (to O)", "isotope": "63Cu", "quadrupole_coupling_size_MHz": 80.1, "highest_NQR_line_MHz": 40.1}, "Zn": {"Vzz_1e21_V_per_m2": 4.22, "asymmetry": 0.0, "isotope": "67Zn", "quadrupole_coupling_size_MHz": 12.5, "highest_NQR_line_MHz": 3.74}, "O": {"Vzz_1e21_V_per_m2": 9.32, "asymmetry": 0.14, "isotope": "17O", "quadrupole_coupling_size_MHz": 5.77, "highest_NQR_line_MHz": 1.72}, "H": {"Vzz_1e21_V_per_m2": 3.88, "asymmetry": 0.0, "isotope": "2H", "quadrupole_coupling_size_MHz": 0.268, "highest_NQR_line_MHz": 0.201}, "Cl": {"Vzz_1e21_V_per_m2": 3.47, "asymmetry": 0.0, "isotope": "35Cl", "quadrupole_coupling_size_MHz": 6.85, "highest_NQR_line_MHz": 3.42}}}, "structure": {"cell": {"a": 6.246, "c": 5.672}, "sites": [["Cu", "3e", 0.5, 0, 0], ["Zn", "1a", 0, 0, 0], ["O", "6i", 0.1765, 0.8235, 0.1579], ["H", "6i", 0.1971, 0.8029, 0.325], ["Cl", "2d", "1/3", "2/3", 0.634]], "relaxed_in": "r²SCAN+U+rVV10 (U = 3 eV on Cu)", "starting_structure": "a calculated one from the Open Quantum Materials Database"}, "ground_state": {"method": "r²SCAN+U+rVV10", "program": "dft", "energy_above_hull_meV_per_atom": 5, "magnetic_order": "ferromagnetic", "kind_of_order_is_decided_in_this_method": false}, "notes_on_the_results": {"notes": ["Among the atoms of Cu, Vzz lies along 3 different directions.", "By Löwdin's projections, Cu's d orbitals hold 9.27 electrons, and dxy + dx²−y² − (dxz + dyz)/2 − dz² is −0.66, with z along the axis of Vzz. These counts move charge from anions to cations, so they compare only between sites with like neighbours, and to about 0.03 electron. A positive imbalance makes Vzz more positive, but uneven p orbitals, which aren't counted, often outweigh it.", "The remaining notes are on the crystal's structure and ground state.", "The crystal lies 5 meV per atom above another structure of this formula, a measured one (COD 9013943) in space group R-3m.", "The magnetic order is undecided, since the lowest states are too close to rank with confidence.", "The electrons with a U may settle in several states, and this is the lowest that a search found in this cell."]}, "run_times": {"this_property": ["r²SCAN+U+rVV10 single point with electric field gradients (18 atoms, 288 k-points, spin-polarised): 22 s on 16 vCPUs (AMD EPYC).", "r²SCAN+U+rVV10 single point (18 atoms, 288 k-points, spin-polarised): 25 s on 16 vCPUs (AMD EPYC).", "Together these used 13 vCPU-minutes."]}}